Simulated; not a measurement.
{"formula": "Ti4GeSi7", "space_group": "P-1", "property": "dilute substitutional solute", "of": {"solute": "Ru"}, "method": {"name": "r²SCAN supercell, relaxed in a fixed cell and corrected for its strain", "program": "dft", "known_error": "In pure non-magnetic metals, plain r²SCAN missed 22 measured heats of solution by 0.13 eV on average and up to 0.5, 32 changes of volume by 0.6 Å³ and up to 3.8, with transition metals' the worst, and 18 bindings with a vacancy by 0.07 eV and up to 0.2, and all three heats at saturation were 0.3 to 0.7 eV too high; no compound was checked."}, "notes": ["One atom of Ru took the place of one of Si or Ti or Ge in a supercell of 96 atoms that repeats every 11.2 Å, and the atoms were relaxed in the fixed cell. Each of 12 unlike sites was calculated.", "No site between the atoms was calculated. Each relaxation kept its starting symmetry, so a lower form with less would have been missed. Zero-point motion and the entropy of vibrations are left out.", "An element's sites are numbered in the order in which the structure lists them."], "values": {"replaces": "Si", "site": ["Si", "2i", 0.3129, 0.9994, 0.1247], "heat_of_solution_from_its_element_eV": -0.05, "chemical_potential_of_the_replaced_atom_for_that_heat_from_its_element_eV": -0.05, "heat_of_solution_at_saturation_eV": 1.55, "change_of_volume_Å3_per_solute_atom": 2.1}, "structure": {"cell": {"a": 7.152, "b": 7.91, "c": 7.931, "alpha": 89.77, "beta": 63.2, "gamma": 63.12}, "sites": [["Ti", "2i", 0.0044, 0.2903, 0.4467], ["Ti", "2i", 0.2472, 0.7085, 0.0511], ["Ti", "2i", 0.2579, 0.29, 0.9482], ["Ti", "2i", 0.4922, 0.7085, 0.553], ["Ge", "2i", 0.0746, 0.3806, 0.7202], ["Si", "2i", 0.062, 0.9993, 0.6249], ["Si", "2i", 0.175, 0.6223, 0.7817], ["Si", "2i", 0.1875, -0.0003, 0.8752], ["Si", "2i", 0.3129, 0.9994, 0.1247], ["Si", "2i", 0.3279, 0.3776, 0.2205], ["Si", "2i", 0.4295, 0.6127, 0.2782], ["Si", "2i", 0.4366, 0.0002, 0.3748]], "relaxed_in": "r²SCAN", "starting_structure": "an ordered model of a disordered alloy, made by putting other elements into a structure from the Materials Project or the Crystallography Open Database and relaxing it with the learned potential PET-OMat"}, "ground_state": {"method": "r²SCAN", "program": "dft", "energy_above_hull_meV_per_atom": 21, "magnetic_order": "none"}, "notes_on_the_results": {"notes": ["Its heat of solution on Si4 is −0.05 eV, counted from hcp Ru (space group P6_3/mmc), so dissolving it gives off heat. That is for the growth of the host that favours the solute most, with a chemical potential, counted from the element at 0 K, of −0.05 eV for Si, in equilibrium with elemental Ge and solid TiSi from the Materials Project. It would be −0.04 eV on Si3, −0.02 eV on Si1, 0.01 eV on Si7, 0.35 eV on Ti3, 0.36 eV on Ti1, 0.39 eV on Ti2, 0.40 eV on Ti4, 0.46 eV on Ge, 0.69 eV on Si2, 0.69 eV on Si5 and 0.74 eV on Si6, in the growth that favours each. At saturation the heat on Si4 is 1.55 eV, with chemical potentials, counted from the elements at 0 K, of −1.60 eV for Ru and −0.05 eV for Si, in equilibrium with elemental Ge, solid TiSi from the Materials Project and solid RuSi₂ from the Materials Project. The higher that is, the less dissolves. The host lies 21 meV per atom above its competing phases, which set the chemical potentials. Its own atoms' are on average that much higher, and one element's may be several times that, which would shift the heats.", "Relaxing moves the nearest atoms: 4 Si by 0.06 Å inwards on average; 4 Ti by 0.01 to 0.17 Å outwards. By the cell's stress and the host's bulk modulus, each atom of Ru would swell the crystal by 2.1 Å³, or 15% of a mean atom's volume. The Ru has next to no moment."]}, "run_times": {"this_property": ["Choice of a supercell: 2 s on 16 vCPUs (AMD EPYC).", "r²SCAN single point, 27 runs: from 39 s (24 atoms, 400 k-points) to 6.8 min (96 atoms, 100 k-points) on 16 vCPUs (AMD EPYC), summing to 98 min.", "r²SCAN relaxation in a fixed cell, 24 runs (96 atoms, 12 k-points): from 61 s (4 steps) to 2.5 min (7 steps) on 16 vCPUs (AMD EPYC), summing to 38 min.", "Together these used 36 vCPU-hours.", "Its runs, timed or not, include those on the perfect crystal, but not any shared ones behind its elements' energies and its competing phases."]}}